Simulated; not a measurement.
{"formula": "Rb3OBr", "space_group": "Pm-3m", "property": "spin–orbit splittings at the band edges", "method": {"name": "r²SCAN with spin–orbit coupling", "program": "dft", "known_error": "In our tests on 11 semiconductors with no atom heavier than tellurium, r²SCAN's split-off energies were typically 5% under the measured ones (in Carrier and Wei, arXiv:cond-mat/0403409), while its gaps are usually too narrow, and its spin splittings have had only one test against measurement (Sakano et al., arXiv:1205.3005)."}, "notes": ["The bands, and so the gap, were made self-consistent with spin–orbit coupling, with no atom moved.", "The crystal has an inversion, which with time reversal keeps every level twofold, so no band's spins are split.", "The remaining notes are on the crystal's structure and ground state.", "A real form can lie above another if it is made at high pressure or temperature. DFT can also misrank two forms, as r²SCAN puts rutile above anatase, and hcp Co above bcc."], "caution": "The crystal's structure or ground state is in some doubt; see the notes after the results.", "structure": {"cell": {"a": 5.426}, "sites": [["Rb", "3c", 0, 0.5, 0.5], ["O", "1b", 0.5, 0.5, 0.5], ["Br", "1a", 0, 0, 0]], "relaxed_in": "r²SCAN+rVV10", "starting_structure": "a calculated one from the Materials Project"}, "values": {"r²SCAN_gap_without_the_coupling_eV": 0.84, "r²SCAN_gap_with_the_coupling_eV": 0.83, "valence_top_at": "Γ", "conduction_bottom_at": "Γ", "valence_split_off_energy_eV": 0.003, "valence_spin_splitting_meV": 0, "valence_spin_splitting_coefficient_α_eV_Å": 0, "conduction_spin_splitting_meV": 0, "conduction_spin_splitting_coefficient_α_eV_Å": 0}, "ground_state": {"method": "r²SCAN+rVV10", "program": "dft", "energy_above_hull_meV_per_atom": 24, "magnetic_order": "none"}, "notes_on_the_results": {"notes": ["Without the coupling, the valence edge at Γ is a threefold level. The coupling splits it by under 3.0 meV.", "Without the coupling, the conduction edge isn't a threefold level that lies clear of the other bands, so it gets no split-off energy.", "The remaining notes are on the crystal's structure and ground state.", "The crystal lies 24 meV per atom above another structure of this formula, one built by analogy with a form of Rb₃OCl, in space group Pnma.", "At its size, the gap in r²SCAN+rVV10 is typically 20 to 40% too narrow, by our tests, and can be under half the real one."]}, "run_times": {"this_property": ["r²SCAN single point, 2 runs (5 atoms): 5 s (54 k-points) and 6 s (256 k-points) on 4 vCPUs (AMD EPYC).", "r²SCAN single point with band energies, 2 runs (5 atoms, 128 k-points): 6 s (bands at 2 k-points) and 8 s (bands at 48 k-points) on 4 vCPUs (AMD EPYC).", "r²SCAN+SOC single point with band energies (5 atoms, 5×5×5 k-mesh, with a search for the band edges over many further k-points): 6 s on 16 vCPUs (AMD EPYC).", "Together these used 3.3 vCPU-minutes."]}}